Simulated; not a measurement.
{"formula": "Mg2SiO4", "space_group": "Imma", "property": "point defect", "of": {"defect": "Al on Mg's site", "site": ["Mg", "8g", 0.25, 0.6275, 0.25]}, "method": {"name": "r²SCAN supercell at one k-point, searched from several starting structures in PBEsol, corrected for its size, and set against HSE06's band edges", "program": "VASP 6.6.1, with our DFT code for the band edges and the permittivity, and pydefect 0.10.1 for the correction", "known_error": "Twenty donors' levels were 0.15 eV from measured ones on average, but the seven deeper than 0.1 eV were 0.4 off and the worst 1.4; formation energies were 0.5 eV off for Schottky and Frenkel pairs, nearly all in halides, and a like calculation of neutral oxygen vacancies was 0.8 eV off."}, "notes": ["The remaining notes are on the crystal's structure and ground state.", "The measured crystal that matches it was made under high pressure, and may be only metastable at normal pressure.", "A real form can lie above another if it is made at high pressure or temperature. DFT can also misrank two forms, as r²SCAN puts rutile above anatase, and hcp Co above bcc.", "The gap in r²SCAN is typically 20 to 30% too narrow, by our tests."], "caution": "Some of these results are doubtful; see the notes after them.", "values": {"host_band_gap_eV": 6.63, "stable_charges": [1], "further_charges_may_be_stable": true, "transition_levels": [], "formation_energy_with_fermi_level_at_valence_band_top_eV": {"+1": -3.54}, "formation_energy_with_fermi_level_in_mid_gap_eV": -0.23, "growth_for_these_energies": {"favours_the_defect": "most", "chemical_potentials_from_elements_at_0_K_eV": {"Al": -1.39, "Mg": -1.35}, "in_equilibrium_with": ["the phases into which the crystal would decompose, in its place", "elemental Si", "solid MgSiO₃ from the Materials Project", "solid MgAl₂O₄ from the Materials Project"]}}, "structure": {"cell": {"a": 5.7, "b": 11.439, "c": 8.248}, "sites": [["Mg", "4a", 0, 0, 0], ["Mg", "4e", 0, 0.25, 0.0289], ["Mg", "8g", 0.25, 0.6275, 0.25], ["Si", "8h", 0, 0.1198, 0.3831], ["O", "4e", 0, 0.25, 0.2828], ["O", "4e", 0, 0.25, 0.7826], ["O", "8h", 0, 0.0098, 0.2553], ["O", "16j", 0.239, 0.1227, 0.4926]], "relaxed_in": "r²SCAN", "starting_structure": "a measured one from the Crystallography Open Database"}, "ground_state": {"method": "r²SCAN", "program": "our DFT code", "energy_above_hull_meV_per_atom": 38, "magnetic_order": "none"}, "notes_on_the_results": {"notes": ["Charges from +1 to −1 were calculated, in a supercell of 112 atoms whose images lie 10.0 Å apart. There, at one mean-value k-point, away from Γ, VASP relaxed eleven defect structures with PBEsol, and then, with r²SCAN, the best at each charge that the defect held. A relaxation stops, often at its first step in the second functional, once it is predicted to gain under 4 meV more in the first or 8 meV in the second, and that gain is counted. One that runs out of steps may have up to 50 meV left. The size correction (after Kumagai and Oba) uses a static permittivity of 7.4 to 7.9 by axis. Of three sites it is on the one that is lowest at a charge of +1, by 0.26 and 0.46 eV in PBEsol. Its other charges were started only there, and on another site its levels may differ.", "Aligned by the mean electrostatic potential, HSE06's valence-band top lies 0.90 eV below r²SCAN's, and its conduction-band bottom 0.18 eV above r²SCAN's, whose gap is 5.56 eV with the supercell's settings. Unless it is said below, a deep level stays put while those edges move, so its depth changes by that edge's shift.", "At a charge of +1, it has 6 O at 1.87 to 2.02 Å, where Mg had 6 O at 2.02 to 2.12 Å. At a charge of −1, it has 6 O at 1.83 to 2.08 Å, where Mg had 6 O at 2.02 to 2.12 Å.", "Lower forms of this crystal don't count as competing phases. So where a listed phase is only such a form with defects in it, as judged by its atoms' distances to their neighbours, its energy is raised by this crystal's height above that form. These energies put the crystal 11 meV per atom above its competing phases of other formulas, which is within the functional's error, so it is taken as level with them, which narrows the chemical potentials' range or fixes them.", "At a charge of −1 the extra electrons spread widely from each of the search's usual starting structures that settled in PBEsol, whose conduction band lies too low. So four distorted starting structures were relaxed again at a k-point where that band lies 0.89 eV higher. The lowest structure that kept those electrons localised was relaxed in r²SCAN at the usual k-point, and kept them there too.", "At a charge of −1, but for the move of the conduction-band bottom to HSE06's, electrons are bound hardly more deeply than in the perfect crystal, if at all, and may lie on the host. So that charge isn't counted. Whether a charge more negative than +1 is stable isn't known, since that turns on an energy that this method can't give.", "These numbers aren't settled, and are only for information. With the Fermi level at the valence-band top, the formation energy came out at 9.50 eV at a charge of −1. Counted from the valence-band top, the runs put the level (+1/−1) at 6.52 eV.", "O₂ is taken as no richer than at 1000 K and 1 bar, and all else is at 0 K. With the Fermi level less than 3.54 eV above the valence-band top its energy is below zero, so it would form until it had pushed the Fermi level back.", "Only the nearest neighbours are listed, so longer bonds may be left out. HSE06 often makes so wide a gap too narrow, by a few tenths of an eV or, in the widest, by over 2 eV, so levels may lie further from one edge or both than is given, and one just inside the true gap may be missed. The edges' error also passes into the formation energies of charged states, and of those with a shallow or localised carrier.", "The remaining notes are on the crystal's structure and ground state.", "The crystal lies 38 meV per atom above another structure of this formula, a measured one (COD 9014297) in space group Pnma."]}, "run_times": {"this_property": ["Our DFT code, r²SCAN single point (28 atoms, 32 k-points): 9 s on 4 vCPUs (Intel Xeon 6975P-C).", "Our DFT code, HSE06 single point (28 atoms, 32 k-points): 71 s on 16 vCPUs (AMD EPYC).", "Our DFT code, r²SCAN single point with band energies (28 atoms, 75 k-points, bands at 4 k-points): 12 s on 4 vCPUs (Intel Xeon 6975P-C).", "Our DFT code, r²SCAN DFPT Γ-point phonons, permittivity and Born charges with their ground state (28 atoms, 32 k-points, further k-points of its own for the field's response): 82 s on 4 vCPUs (AMD EPYC 9R05).", "pydefect, finite-size charge corrections, 14 runs: 2 to 3 s each on 4 vCPUs (Intel Xeon), summing to 30 s.", "Its runs, timed or not, include those on the perfect crystal, and any on an element, but not those behind its hull of competing phases."]}}